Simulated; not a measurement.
{"series": "Ions by the loss of H from PH₃₋ₙ(NHMe)ₙ, in the gas", "what_changes": "the number of H ligands that NHMe replaces, n", "about": "These values are gathered from the members' own records, and the series may have further members that aren't given here. A pair of members is compared in the methods that have both. The methods disagree on it if two put it in opposite orders, each by more than any stated margin, and it's otherwise too close to tell if one is within that margin. Signs are counted likewise. A percentage is null where the mean size is within the margin. Agreement between methods doesn't show that they're right.", "quantities": [{"quantity": "the threshold at 0 K of dissociative attachment, with the electron on what is lost, in eV", "methods_and_checks": ["A threshold is the least energy that an electron has to bring for the parts at rest, with no barrier or resonance calculated, and a negative one means that the step gives out energy. Single points in PySCF, in a triple-zeta basis with diffuse functions (quadruple zeta for CCSD(T)), on ωB97X-D3(BJ) structures, with a shared spin–orbit shift and, unless the value is vertical, zero-point energy. A member may never have been made. Each ion has the lowest form that any start reached. Other isomers weren't searched for, and may lie lower. Thresholds of attachment aren't checked against measurements."], "members": [{"member": "e⁻ + PH3 → PH2 + H⁻", "ωB97M-V": 2.74, "PBE0-D3(BJ)": 2.78, "r²SCAN-D4": 2.67, "B2GP-PLYP-D3(BJ)": 2.87, "CCSD(T)": 2.75}, {"member": "e⁻ + PH2(NHMe) → PH(NHMe) + H⁻", "ωB97M-V": 2.44, "PBE0-D3(BJ)": 2.47, "r²SCAN-D4": 2.36, "B2GP-PLYP-D3(BJ)": 2.59, "CCSD(T)": 2.48}, {"member": "e⁻ + PH(NHMe)2 → P(NHMe)2 + H⁻", "ωB97M-V": 2.54, "PBE0-D3(BJ)": 2.57, "r²SCAN-D4": 2.45, "B2GP-PLYP-D3(BJ)": 2.69, "CCSD(T)": 2.58}], "agreement": {"margin": 0.05, "all methods": {"on_each_member's_sign": {"agree": 3, "disagree": 0}, "on_each_pair's_order": {"agree": 3, "disagree": 0}}, "PBE0-D3(BJ) against ωB97M-V": {"on_each_member's_sign": {"agree": 3, "disagree": 0}, "on_each_pair's_order": {"agree": 3, "disagree": 0}, "mean_difference": 0.0333, "mean_absolute_difference_as_percent_of_the_mean_size": 1.3, "mean_absolute_difference_in_changes_between_members_as_percent_of_their_mean_size": 3.3}, "r²SCAN-D4 against ωB97M-V": {"on_each_member's_sign": {"agree": 3, "disagree": 0}, "on_each_pair's_order": {"agree": 3, "disagree": 0}, "mean_difference": -0.08, "mean_absolute_difference_as_percent_of_the_mean_size": 3.1, "mean_absolute_difference_in_changes_between_members_as_percent_of_their_mean_size": 6.7}, "B2GP-PLYP-D3(BJ) against ωB97M-V": {"on_each_member's_sign": {"agree": 3, "disagree": 0}, "on_each_pair's_order": {"agree": 3, "disagree": 0}, "mean_difference": 0.143, "mean_absolute_difference_as_percent_of_the_mean_size": 5.6, "mean_absolute_difference_in_changes_between_members_as_percent_of_their_mean_size": 6.7}, "CCSD(T) against ωB97M-V": {"on_each_member's_sign": {"agree": 3, "disagree": 0}, "on_each_pair's_order": {"agree": 3, "disagree": 0}, "mean_difference": 0.03, "mean_absolute_difference_as_percent_of_the_mean_size": 1.2, "mean_absolute_difference_in_changes_between_members_as_percent_of_their_mean_size": 10.0}}}, {"quantity": "the threshold at 0 K of dissociative ionisation, in eV", "methods_and_checks": ["A threshold is the least energy that an electron has to bring for the parts at rest, with no barrier or resonance calculated, and a negative one means that the step gives out energy. Single points in PySCF, in a triple-zeta basis with diffuse functions (quadruple zeta for CCSD(T)), on ωB97X-D3(BJ) structures, with a shared spin–orbit shift and, unless the value is vertical, zero-point energy. A member may never have been made. Each ion has the lowest form that any start reached. Other isomers weren't searched for, and may lie lower. The check that follows covers only the members that are marked as within it. On 16 measured thresholds of dissociative ionisation (of halomethanes, three hydrides and three carbonyls), ωB97M-V is off by a mean of 0.25 eV (2.1%), which passes the limit of 3% that was set beforehand, as do its trends."], "members": [{"member": "e⁻ + PH3 → PH2⁺ + H + 2 e⁻", "ωB97M-V": 13.18, "PBE0-D3(BJ)": 13.35, "r²SCAN-D4": 13.51, "B2GP-PLYP-D3(BJ)": 13.18, "CCSD(T)": 13.26}, {"member": "e⁻ + PH2(NHMe) → PH(NHMe)⁺ + H + 2 e⁻", "ωB97M-V": 10.1, "PBE0-D3(BJ)": 10.14, "r²SCAN-D4": 10.15, "B2GP-PLYP-D3(BJ)": 10.03, "CCSD(T)": 10.11}, {"member": "e⁻ + PH(NHMe)2 → P(NHMe)2⁺ + H + 2 e⁻", "ωB97M-V": 8.76, "PBE0-D3(BJ)": 8.77, "r²SCAN-D4": 8.74, "B2GP-PLYP-D3(BJ)": 8.69, "CCSD(T)": 8.82}], "agreement": {"margin": 0.05, "all methods": {"on_each_member's_sign": {"agree": 3, "disagree": 0}, "on_each_pair's_order": {"agree": 3, "disagree": 0}}, "PBE0-D3(BJ) against ωB97M-V": {"on_each_member's_sign": {"agree": 3, "disagree": 0}, "on_each_pair's_order": {"agree": 3, "disagree": 0}, "mean_difference": 0.0733, "mean_absolute_difference_as_percent_of_the_mean_size": 0.7, "mean_absolute_difference_in_changes_between_members_as_percent_of_their_mean_size": 3.6}, "r²SCAN-D4 against ωB97M-V": {"on_each_member's_sign": {"agree": 3, "disagree": 0}, "on_each_pair's_order": {"agree": 3, "disagree": 0}, "mean_difference": 0.12, "mean_absolute_difference_as_percent_of_the_mean_size": 1.2, "mean_absolute_difference_in_changes_between_members_as_percent_of_their_mean_size": 7.9}, "B2GP-PLYP-D3(BJ) against ωB97M-V": {"on_each_member's_sign": {"agree": 3, "disagree": 0}, "on_each_pair's_order": {"agree": 3, "disagree": 0}, "mean_difference": -0.0467, "mean_absolute_difference_as_percent_of_the_mean_size": 0.4, "mean_absolute_difference_in_changes_between_members_as_percent_of_their_mean_size": 1.6}, "CCSD(T) against ωB97M-V": {"on_each_member's_sign": {"agree": 3, "disagree": 0}, "on_each_pair's_order": {"agree": 3, "disagree": 0}, "mean_difference": 0.05, "mean_absolute_difference_as_percent_of_the_mean_size": 0.5, "mean_absolute_difference_in_changes_between_members_as_percent_of_their_mean_size": 1.6}}}, {"quantity": "the threshold at 0 K of dissociative attachment, with the electron on what remains, in eV", "methods_and_checks": ["A threshold is the least energy that an electron has to bring for the parts at rest, with no barrier or resonance calculated, and a negative one means that the step gives out energy. Single points in PySCF, in a triple-zeta basis with diffuse functions (quadruple zeta for CCSD(T)), on ωB97X-D3(BJ) structures, with a shared spin–orbit shift and, unless the value is vertical, zero-point energy. A member may never have been made. Each ion has the lowest form that any start reached. Other isomers weren't searched for, and may lie lower. Thresholds of attachment aren't checked against measurements."], "members": [{"member": "e⁻ + PH3 → PH2⁻ + H", "ωB97M-V": 2.28, "PBE0-D3(BJ)": 2.22, "r²SCAN-D4": 2.23, "B2GP-PLYP-D3(BJ)": 2.28, "CCSD(T)": 2.25}, {"member": "e⁻ + PH2(NHMe) → PH(NHMe)⁻ + H", "ωB97M-V": 2.55, "PBE0-D3(BJ)": 2.5, "r²SCAN-D4": 2.5, "B2GP-PLYP-D3(BJ)": 2.54, "CCSD(T)": 2.51}, {"member": "e⁻ + PH(NHMe)2 → P(NHMe)2⁻ + H", "ωB97M-V": 2.77, "PBE0-D3(BJ)": 2.73, "r²SCAN-D4": 2.72, "B2GP-PLYP-D3(BJ)": 2.75, "CCSD(T)": 2.73}], "agreement": {"margin": 0.05, "all methods": {"on_each_member's_sign": {"agree": 3, "disagree": 0}, "on_each_pair's_order": {"agree": 3, "disagree": 0}}, "PBE0-D3(BJ) against ωB97M-V": {"on_each_member's_sign": {"agree": 3, "disagree": 0}, "on_each_pair's_order": {"agree": 3, "disagree": 0}, "mean_difference": -0.05, "mean_absolute_difference_as_percent_of_the_mean_size": 2.0, "mean_absolute_difference_in_changes_between_members_as_percent_of_their_mean_size": 4.1}, "r²SCAN-D4 against ωB97M-V": {"on_each_member's_sign": {"agree": 3, "disagree": 0}, "on_each_pair's_order": {"agree": 3, "disagree": 0}, "mean_difference": -0.05, "mean_absolute_difference_as_percent_of_the_mean_size": 2.0, "mean_absolute_difference_in_changes_between_members_as_percent_of_their_mean_size": 0.0}, "B2GP-PLYP-D3(BJ) against ωB97M-V": {"on_each_member's_sign": {"agree": 3, "disagree": 0}, "on_each_pair's_order": {"agree": 3, "disagree": 0}, "mean_difference": -0.01, "mean_absolute_difference_as_percent_of_the_mean_size": 0.4, "mean_absolute_difference_in_changes_between_members_as_percent_of_their_mean_size": 4.1}, "CCSD(T) against ωB97M-V": {"on_each_member's_sign": {"agree": 3, "disagree": 0}, "on_each_pair's_order": {"agree": 3, "disagree": 0}, "mean_difference": -0.0367, "mean_absolute_difference_as_percent_of_the_mean_size": 1.4, "mean_absolute_difference_in_changes_between_members_as_percent_of_their_mean_size": 2.0}}}]}